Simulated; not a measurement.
{"material": "amorphous SiO₂/largely crystalline HfO₂ with an oxide layer of 75% Lu and 25% Ca", "family": "dipole layers between amorphous silica and largely crystalline hafnia", "design": {"dopant": "Ca", "codopant": "Lu", "share": 75}, "added_cations_1e14_per_cm2": {"Ca": 1.81, "Lu": 5.44}, "method": "Learned potentials made this structure. NEP89 quenched the two films, and PET-MAD relaxed them, and then, with every mass set to 25 u, melted the middle of the stack at 5000 K, held it at 3200 K for 4.5 ps, cooled it to 1400 K in 9 ps and then to 100 K, and relaxed it. r²SCAN at 500 eV (PAW, Γ point, dipole correction) then relaxed it for up to 12 steps, towards 0.12 eV/Å. Atoms tagged 0 stayed where the potentials put them, and those tagged 2 moved as one body. The undoped stacks' and crystalline oxides' values were calculated beforehand in the DFT code, with the same PAW files. A threshold shift is the vacuum step of a blank, which is the same stack with a layer of HfO₂, less this stack's.", "check_against_measurements": "This method missed its check: for six elements, differences between mean shifts were 0.32 V off, where 0.25 was allowed and predicting no change gives 0.44. That supports a large change's direction, and not its size. The other quantities are unchecked. No measured shift was compared for Ca. No measured shift was compared for Lu.", "limits": "There is no silicon channel, gate metal or fixed charge, and the layer was put at the interface by hand. The potentials have no explicit long-range electrostatics. PET-MAD's energies favour large dipoles more than r²SCAN's do, so it probably exaggerates differences between layers. The slab's free faces can set its gap. The melt's height is fixed by an assumed volume for each oxide, which the added thickness mostly repeats.", "note": "This is one small glass. Its step scatters from glass to glass by 0.6 to 1.2 V, depending on the layer, so only the mean of many is a prediction. A state's shares are as the DFT code divides it among the atoms, and another division would give other shares.", "zero_of_the_shifts": "The blank only adds HfO₂ to HfO₂, which should shift nothing, yet its vacuum step lies 0.26 ± 0.05 V from that of the stack with no layer, for an unknown cause. So the zero of these shifts is unsure by about that much, and those from the blank were mostly more negative than the measured ones.", "threshold_shift_of_all_cells_V": {"mean": -0.442, "standard_error": 0.078, "cells": 128, "mean_from_the_stack_with_no_layer": -0.178}, "r2SCAN": {"vacuum_step_hafnia_less_silica_eV": -1.21, "slab_gap_eV": 3.782, "highest_filled_state_shares": {"O": 0.85, "Si": 0.0, "Hf": 0.05, "Ca": 0.0, "Lu": 0.1}, "lowest_empty_state_shares": {"O": 0.39, "Si": 0.0, "Hf": 0.6, "Ca": 0.0, "Lu": 0.0}, "threshold_shift_V": -0.379, "largest_force_left_eV_per_angstrom": 0.03, "dopants": {"Ca": {"effective_coordination_number": 3.83, "oxygen_bond_angstrom": 2.347, "share_of_its_oxygens_on_Si": 0.83, "share_of_its_oxygens_on_Hf": 0.5}, "Lu": {"effective_coordination_number": 5.05, "oxygen_bond_angstrom": 2.194, "share_of_its_oxygens_on_Si": 0.23, "share_of_its_oxygens_on_Hf": 0.73}}, "Si_O_Si_bridges": 42, "oxygens_on_one_Si": 12, "O_O_bonds": 0}, "structure_from_the_learned_potentials": {"cell_angstrom": [10.5, 10.5, 29.0], "elements": "O Si O O Si O O O O O O O Si Si O O Si Si O O Si O O O O O O Si Si O Si Si O Si Si Si O Si O O O Si Si O O O O O Si Si O O Si Si O O O O O O Si O O O O Si O O O O Si O O O O Hf O O Hf O O O O O O O Hf O O O O O O Hf O O O O Hf O O O Hf Hf O O Hf Hf O O O O O O O O Hf O Hf O Hf Hf O Hf O Hf O Hf O Hf Hf O Hf O O Hf O Hf Hf O O Hf O Hf O O Ca O Lu O Lu Lu O O Lu Lu Ca O O O Lu O O", "tags": "1110101000100111000001001001111110110001010111110001001000010100101100101222221122111122212121221122121111222111111212221222212121112121222112111111111111111111111", "positions_angstrom": [[3.516, 7.065, 12.168], [4.01, 8.609, 12.331], [2.629, 1.939, 12.395], [10.174, 3.996, 5.255], [6.435, 5.456, 10.805], [6.128, 1.006, 5.732], [8.111, 0.892, 9.458], [4.032, 7.667, 8.356], [0.287, 7.834, 7.57], [8.171, 8.088, 7.92], [0.578, 9.668, 11.834], [9.475, 1.37, 5.646], [5.433, 10.312, 6.627], [3.763, 4.395, 9.552], [9.674, 8.659, 9.904], [0.775, 9.776, 17.396], [9.619, 8.668, 8.32], [2.504, 10.096, 6.888], [2.319, 4.42, 5.633], [2.261, 8.677, 6.086], [0.765, 8.012, 6.026], [7.026, 6.871, 10.09], [1.303, 0.606, 6.515], [10.314, 9.224, 5.415], [3.073, 9.427, 13.431], [5.412, 8.695, 6.309], [7.575, 3.194, 5.556], [3.868, 2.836, 11.979], [7.705, 1.156, 11.041], [3.665, 4.457, 12.448], [8.134, 9.397, 16.461], [10.341, 5.95, 12.839], [10.059, 4.033, 9.872], [4.936, 7.294, 7.052], [2.758, 5.695, 11.864], [8.982, 3.819, 11.086], [6.409, 2.52, 7.859], [6.594, 1.3, 8.92], [6.242, 6.45, 7.499], [3.821, 2.976, 10.336], [8.523, 5.543, 8.478], [0.388, 8.38, 10.947], [10.264, 0.127, 6.299], [8.754, 2.295, 11.575], [9.47, 4.689, 12.329], [10.108, 7.209, 11.802], [2.63, 5.328, 10.281], [6.568, 9.9, 16.496], [9.132, 2.937, 5.963], [0.816, 5.0, 5.887], [6.099, 10.469, 8.11], [1.71, 7.919, 10.082], [6.217, 2.586, 6.234], [9.75, 4.507, 8.352], [1.406, 5.592, 12.697], [9.269, 3.171, 7.567], [0.504, 5.069, 7.485], [4.152, 6.164, 6.175], [0.719, 6.55, 5.322], [3.873, 9.121, 10.729], [3.755, 4.588, 6.406], [6.225, 5.748, 12.356], [2.544, 9.824, 8.48], [3.454, 4.271, 7.97], [6.147, 1.597, 10.475], [7.463, 6.754, 8.492], [7.521, 4.291, 10.58], [7.586, 0.024, 12.149], [3.888, 0.28, 6.486], [4.923, 3.544, 5.907], [3.075, 8.586, 9.41], [9.679, 10.195, 7.762], [6.753, 4.154, 15.082], [2.777, 2.445, 21.725], [0.051, 2.437, 21.92], [4.181, 7.686, 22.216], [2.809, 0.688, 23.676], [8.061, 0.689, 23.677], [8.472, 5.927, 19.435], [5.274, 5.378, 17.312], [0.045, 5.933, 21.925], [8.055, 4.188, 23.691], [9.874, 6.338, 14.274], [4.126, 4.266, 20.123], [9.246, 7.925, 20.083], [1.482, 8.183, 19.677], [9.428, 4.184, 22.216], [2.805, 4.185, 23.686], [0.37, 0.682, 23.735], [9.218, 0.487, 20.112], [2.769, 5.931, 21.728], [4.477, 6.28, 14.728], [8.018, 5.931, 21.73], [5.076, 5.822, 19.253], [8.028, 2.447, 21.73], [0.052, 9.432, 21.917], [1.797, 7.499, 15.977], [4.14, 7.658, 20.132], [1.519, 2.436, 23.308], [8.058, 7.684, 23.681], [4.003, 0.717, 20.131], [5.617, 7.691, 23.745], [5.247, 4.728, 13.952], [2.637, 2.262, 19.513], [1.437, 2.352, 17.613], [3.907, 2.171, 17.923], [4.181, 4.188, 22.215], [6.77, 2.439, 23.312], [5.298, 9.436, 21.924], [1.5, 4.021, 19.625], [3.837, 9.636, 17.764], [8.91, 10.477, 15.537], [6.78, 7.312, 19.357], [9.264, 4.13, 20.05], [4.284, 0.806, 15.698], [0.367, 7.685, 23.74], [6.882, 4.255, 17.018], [5.621, 0.688, 23.738], [9.433, 7.682, 22.213], [5.614, 4.188, 23.744], [3.146, 9.417, 19.628], [4.187, 0.69, 22.212], [2.806, 7.684, 23.683], [6.765, 5.937, 23.316], [5.302, 2.44, 21.923], [5.391, 0.669, 17.565], [5.294, 5.939, 21.929], [0.051, 9.591, 19.269], [2.776, 9.435, 21.727], [1.841, 6.097, 19.77], [7.507, 9.165, 19.717], [6.832, 4.633, 19.254], [1.518, 9.432, 23.308], [8.68, 5.195, 17.46], [8.028, 9.435, 21.728], [0.093, 3.996, 18.104], [0.364, 4.183, 23.742], [9.438, 0.684, 22.21], [6.768, 9.436, 23.31], [6.497, 0.305, 19.284], [3.655, 3.815, 15.267], [1.514, 5.932, 23.312], [1.54, 0.884, 15.215], [2.945, 2.244, 16.124], [9.289, 2.461, 17.815], [5.174, 2.58, 12.898], [7.515, 8.274, 12.058], [0.068, 6.07, 18.779], [2.56, 9.404, 16.029], [3.123, 6.108, 18.354], [3.088, 5.763, 16.211], [7.891, 2.268, 19.461], [1.551, 0.442, 19.652], [5.514, 8.87, 12.797], [10.34, 1.003, 16.622], [1.61, 0.375, 13.094], [5.85, 0.478, 13.803], [5.178, 5.127, 9.855], [0.98, 4.794, 16.514], [8.49, 7.878, 16.198], [10.264, 6.671, 16.243], [6.582, 2.352, 17.579], [8.684, 9.59, 18.08]]}, "structure_after_r2SCAN": {"cell_angstrom": [10.5, 10.5, 29.0], "elements": "O Si O O Si O O O O O O O Si Si O O Si Si O O Si O O O O O O Si Si O Si Si O Si Si Si O Si O O O Si Si O O O O O Si Si O O Si Si O O O O O O Si O O O O Si O O O O Si O O O O Hf O O Hf O O O O O O O Hf O O O O O O Hf O O O O Hf O O O Hf Hf O O Hf Hf O O O O O O O O Hf O Hf O Hf Hf O Hf O Hf O Hf O Hf Hf O Hf O O Hf O Hf Hf O O Hf O Hf O O Ca O Lu O Lu Lu O O Lu Lu Ca O O O Lu O O", "tags": "1110101000100111000001001001111110110001010111110001001000010100101100101222221122111122212121221122121111222111111212221222212121112121222112111111111111111111111", "positions_angstrom": [[3.548, 7.022, 12.175], [4.088, 8.553, 12.288], [2.815, 1.859, 12.371], [10.174, 3.996, 5.255], [6.517, 5.412, 10.759], [6.128, 1.006, 5.732], [8.151, 0.938, 9.365], [4.032, 7.667, 8.356], [0.287, 7.834, 7.57], [8.171, 8.088, 7.92], [0.712, 9.46, 11.878], [9.475, 1.37, 5.646], [5.433, 10.312, 6.627], [3.832, 4.36, 9.535], [9.718, 8.656, 9.908], [1.318, 9.684, 17.296], [9.619, 8.668, 8.32], [2.504, 10.096, 6.888], [2.319, 4.42, 5.633], [2.261, 8.677, 6.086], [0.765, 8.012, 6.026], [7.059, 6.854, 10.08], [1.303, 0.606, 6.515], [10.314, 9.224, 5.415], [3.221, 9.397, 13.423], [5.412, 8.695, 6.309], [7.575, 3.194, 5.556], [4.032, 2.786, 11.935], [7.802, 1.071, 10.968], [3.841, 4.406, 12.417], [8.607, 9.373, 16.281], [10.46, 5.827, 12.765], [10.103, 4.022, 9.859], [4.936, 7.294, 7.052], [2.873, 5.611, 11.867], [9.044, 3.748, 11.073], [6.409, 2.52, 7.859], [6.594, 1.3, 8.92], [6.242, 6.45, 7.499], [3.932, 2.928, 10.291], [8.523, 5.543, 8.478], [0.452, 8.258, 10.896], [10.264, 0.127, 6.299], [8.828, 2.214, 11.532], [9.555, 4.55, 12.357], [10.21, 6.996, 11.636], [2.716, 5.276, 10.286], [7.071, 9.953, 16.278], [9.132, 2.937, 5.963], [0.816, 5.0, 5.887], [6.099, 10.469, 8.11], [1.743, 7.831, 9.99], [6.217, 2.586, 6.234], [9.75, 4.507, 8.352], [1.516, 5.412, 12.67], [9.269, 3.171, 7.567], [0.504, 5.069, 7.485], [4.152, 6.164, 6.175], [0.719, 6.55, 5.322], [3.864, 9.096, 10.717], [3.755, 4.588, 6.406], [6.38, 5.75, 12.303], [2.544, 9.824, 8.48], [3.454, 4.271, 7.97], [6.2, 1.489, 10.498], [7.463, 6.754, 8.492], [7.586, 4.229, 10.563], [7.738, -0.105, 12.029], [3.888, 0.28, 6.486], [4.923, 3.544, 5.907], [3.079, 8.572, 9.387], [9.679, 10.195, 7.762], [7.091, 4.091, 14.937], [3.319, 2.409, 21.54], [0.593, 2.401, 21.734], [4.723, 7.65, 22.03], [3.351, 0.652, 23.491], [8.602, 0.653, 23.491], [8.965, 5.897, 19.259], [5.75, 5.346, 17.164], [0.587, 5.897, 21.739], [8.597, 4.152, 23.505], [10.049, 6.342, 14.178], [4.661, 4.236, 19.949], [9.78, 7.907, 19.888], [2.013, 8.12, 19.57], [9.97, 4.148, 22.03], [3.347, 4.149, 23.5], [0.912, 0.646, 23.549], [9.725, 0.436, 19.936], [3.31, 5.895, 21.542], [4.831, 6.236, 14.639], [8.56, 5.895, 21.544], [5.584, 5.804, 19.092], [8.569, 2.411, 21.544], [0.593, 9.396, 21.731], [2.185, 7.43, 15.821], [4.722, 7.662, 19.954], [2.06, 2.4, 23.122], [8.599, 7.648, 23.495], [4.531, 0.664, 19.931], [6.158, 7.655, 23.56], [5.525, 4.645, 13.881], [3.105, 2.196, 19.358], [1.855, 2.283, 17.5], [4.338, 2.104, 17.751], [4.723, 4.152, 22.029], [7.311, 2.403, 23.127], [5.839, 9.4, 21.738], [1.995, 3.969, 19.466], [4.341, 9.565, 17.577], [9.479, 10.331, 15.3], [7.324, 7.303, 19.179], [9.773, 4.089, 19.87], [4.698, 0.764, 15.54], [0.908, 7.649, 23.554], [7.347, 4.225, 16.854], [6.163, 0.652, 23.552], [9.975, 7.646, 22.027], [6.156, 4.152, 23.558], [3.676, 9.356, 19.443], [4.728, 0.654, 22.026], [3.347, 7.648, 23.497], [7.307, 5.901, 23.13], [5.844, 2.404, 21.737], [5.85, 0.641, 17.405], [5.836, 5.903, 21.743], [0.591, 9.524, 19.152], [3.317, 9.399, 21.541], [2.297, 6.031, 19.633], [8.056, 9.159, 19.523], [7.338, 4.611, 19.091], [2.059, 9.396, 23.122], [9.16, 5.153, 17.28], [8.569, 9.399, 21.542], [0.549, 3.935, 17.958], [0.905, 4.147, 23.556], [9.98, 0.648, 22.024], [7.309, 9.4, 23.124], [7.003, 0.258, 19.088], [4.001, 3.763, 15.165], [2.055, 5.896, 23.126], [1.912, 0.829, 15.146], [3.335, 2.164, 15.992], [9.7, 2.436, 17.645], [5.364, 2.541, 12.817], [7.608, 8.129, 12.065], [0.547, 6.026, 18.614], [2.981, 9.331, 15.867], [3.598, 6.097, 18.241], [3.467, 5.716, 16.124], [8.342, 2.231, 19.291], [2.064, 0.391, 19.531], [5.609, 8.801, 12.693], [10.745, 0.888, 16.574], [1.704, 0.317, 13.051], [6.012, 0.412, 13.628], [5.256, 5.088, 9.819], [1.396, 4.746, 16.358], [8.856, 7.817, 16.159], [10.655, 6.62, 16.114], [6.999, 2.338, 17.435], [9.222, 9.681, 17.861]]}, "run_times": ["melt and quench of 2 cells with the learned potential PET-MAD, 64 runs (163 atoms): 2,431 to 6,362 s each on 4 vCPUs (AMD EPYC, Intel Xeon).", "r²SCAN relaxation, 128 runs (163 atoms): 152 to 1,458 s each on 16 vCPUs (AMD EPYC, Intel Xeon).", "HSE06 single point, 4 runs (163 atoms): 861 to 1,273 s each on 16 vCPUs (AMD EPYC, Intel Xeon)."]}